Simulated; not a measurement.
{"material": "amorphous SiO₂/largely crystalline HfO₂ with an oxide layer of 75% Ba and 25% Ti", "family": "dipole layers between amorphous silica and largely crystalline hafnia", "design": {"dopant": "Ba", "codopant": "Ti", "share": 25}, "added_cations_1e14_per_cm2": {"Ba": 5.44, "Ti": 1.81}, "method": "Learned potentials made this structure. NEP89 quenched the two films, and PET-MAD relaxed them, and then, with every mass set to 25 u, melted the middle of the stack at 5000 K, held it at 3200 K for 4.5 ps, cooled it to 1400 K in 9 ps and then to 100 K, and relaxed it. r²SCAN at 500 eV (PAW, Γ point, dipole correction) then relaxed it for up to 12 steps, towards 0.12 eV/Å. Atoms tagged 0 stayed where the potentials put them, and those tagged 2 moved as one body. The undoped stacks' and crystalline oxides' values were calculated beforehand in the DFT code, with the same PAW files. A threshold shift is the vacuum step of a blank, which is the same stack with a layer of HfO₂, less this stack's.", "check_against_measurements": "This method missed its check: for six elements, differences between mean shifts were 0.32 V off, where 0.25 was allowed and predicting no change gives 0.44. That supports a large change's direction, and not its size. The other quantities are unchecked. No measured shift was compared for Ba. Measured with Ti alone, in other stacks: about +0.25 V for 1 nm of its oxide (Maeng et al., Applied Physics Letters 96, 082905, 2010).", "limits": "There is no silicon channel, gate metal or fixed charge, and the layer was put at the interface by hand. The potentials have no explicit long-range electrostatics. PET-MAD's energies favour large dipoles more than r²SCAN's do, so it probably exaggerates differences between layers. The slab's free faces can set its gap. The melt's height is fixed by an assumed volume for each oxide, which the added thickness mostly repeats.", "note": "This is one small glass. Its step scatters from glass to glass by 0.6 to 1.2 V, depending on the layer, so only the mean of many is a prediction. A state's shares are as the DFT code divides it among the atoms, and another division would give other shares.", "zero_of_the_shifts": "The blank only adds HfO₂ to HfO₂, which should shift nothing, yet its vacuum step lies 0.26 ± 0.05 V from that of the stack with no layer, for an unknown cause. So the zero of these shifts is unsure by about that much, and those from the blank were mostly more negative than the measured ones.", "threshold_shift_of_all_cells_V": {"mean": -1.033, "standard_error": 0.081, "cells": 127, "mean_from_the_stack_with_no_layer": -0.768}, "r2SCAN": {"vacuum_step_hafnia_less_silica_eV": -0.818, "slab_gap_eV": 2.934, "highest_filled_state_shares": {"Si": 0.04, "O": 0.95, "Hf": 0.0, "Ba": 0.01, "Ti": 0.0}, "lowest_empty_state_shares": {"Si": 0.01, "O": 0.2, "Hf": 0.01, "Ba": 0.01, "Ti": 0.77}, "threshold_shift_V": -1.014, "largest_force_left_eV_per_angstrom": 1.526, "dopants": {"Ba": {"effective_coordination_number": 5.01, "oxygen_bond_angstrom": 2.713, "share_of_its_oxygens_on_Si": 0.67, "share_of_its_oxygens_on_Hf": 0.37}, "Ti": {"effective_coordination_number": 4.23, "oxygen_bond_angstrom": 1.869, "share_of_its_oxygens_on_Si": 0.33, "share_of_its_oxygens_on_Hf": 0.56}}, "Si_O_Si_bridges": 42, "oxygens_on_one_Si": 12, "O_O_bonds": 0}, "structure_from_the_learned_potentials": {"cell_angstrom": [10.5, 10.5, 30.0], "elements": "Si O O O O Si O Si O O O O O O O O Si O O O O Si Si O Si Si Si Si O O O O O O O O O Si O O O Si Si O O O Si O Si Si Si Si O O Si O O O O O O O Si Si O O Si Si O Si O O Hf O O O Hf O O Hf O Hf Hf Hf O O O Hf Hf Hf O O O O O O O O O O O Hf O Hf Hf O O O Hf Hf O Hf O Hf O O O O O Hf Hf O O O O O Hf O O O O Hf Hf O Hf O O O O O O O Hf Hf Ba O O Ti O O O O Ba O Ba O Ba Ti O O Ba Ba", "tags": "111110011001101000000000011101110111111111001001100110110110101100000001212111111121211212121212122122221121111111212222212221112212211122221222111111111111111111", "positions_angstrom": [[1.501, 9.399, 11.574], [5.38, 3.288, 9.695], [8.04, 9.62, 13.062], [1.372, 7.866, 11.036], [4.444, 0.351, 10.67], [8.188, 0.898, 7.052], [1.486, 5.811, 5.404], [4.889, 0.909, 12.214], [1.938, 5.637, 12.558], [5.612, 6.841, 7.4], [10.018, 4.666, 8.663], [8.104, 3.225, 10.031], [2.297, 4.322, 14.976], [2.063, 1.444, 8.024], [8.76, 9.111, 10.588], [3.98, 1.221, 6.075], [5.26, 0.381, 6.646], [0.76, 6.857, 7.719], [5.217, 0.581, 8.246], [10.128, 4.132, 6.156], [8.543, 2.496, 7.379], [6.962, 6.324, 8.199], [1.515, 7.2, 6.313], [6.756, 0.891, 6.24], [4.861, 9.972, 9.354], [2.242, 6.505, 11.205], [9.372, 2.4, 10.634], [6.74, 9.903, 14.037], [9.312, 0.175, 6.078], [3.81, 6.58, 11.052], [10.406, 4.969, 13.986], [6.577, 4.458, 11.815], [3.102, 7.544, 6.526], [0.072, 9.81, 12.331], [5.444, 10.081, 13.04], [2.63, 9.576, 12.636], [6.241, 9.279, 9.95], [9.876, 3.492, 13.315], [1.583, 10.421, 10.241], [10.421, 1.8, 9.491], [6.708, 5.578, 9.606], [6.652, 3.368, 13.08], [1.259, 4.335, 6.117], [4.125, 8.691, 8.661], [1.623, 5.54, 9.989], [7.865, 5.227, 7.333], [2.407, 1.551, 6.393], [1.782, 6.948, 14.865], [1.547, 5.437, 14.137], [0.943, 5.465, 8.54], [9.067, 4.085, 7.412], [7.739, 9.149, 9.339], [6.521, 8.49, 14.829], [0.387, 9.993, 7.943], [9.043, 10.068, 11.879], [6.194, 1.94, 12.354], [1.448, 0.438, 5.697], [8.821, 1.1, 11.433], [2.144, 8.932, 16.648], [7.754, 7.709, 8.632], [0.078, 2.381, 14.195], [8.077, 10.421, 8.398], [6.653, 4.029, 10.224], [2.695, 7.453, 16.23], [0.643, 8.482, 5.76], [5.111, 9.277, 6.321], [0.287, 9.986, 6.32], [4.492, 8.036, 7.204], [2.027, 2.975, 5.66], [0.948, 0.635, 8.944], [1.867, 4.512, 7.62], [8.255, 3.402, 13.478], [8.427, 9.656, 23.058], [5.958, 6.183, 20.564], [4.546, 9.649, 24.544], [3.393, 9.67, 20.876], [10.051, 0.87, 20.407], [0.834, 7.92, 18.844], [8.721, 4.486, 18.868], [2.155, 6.116, 19.199], [7.146, 6.506, 16.921], [4.76, 7.895, 20.453], [0.592, 0.894, 24.155], [2.144, 9.63, 19.163], [7.312, 0.907, 22.775], [5.916, 2.671, 20.65], [7.343, 9.483, 17.149], [5.843, 0.902, 24.168], [7.358, 9.648, 19.27], [3.184, 6.14, 23.064], [9.611, 0.401, 16.148], [1.737, 9.642, 24.582], [8.684, 9.645, 20.909], [4.546, 6.144, 24.546], [3.441, 6.109, 20.896], [1.738, 6.139, 24.583], [6.952, 0.652, 15.012], [6.991, 6.156, 24.596], [1.741, 2.641, 24.582], [0.672, 6.108, 20.621], [4.596, 4.399, 22.58], [0.594, 7.892, 24.159], [4.592, 0.897, 22.583], [0.593, 4.392, 24.158], [2.14, 2.592, 19.423], [0.711, 9.657, 20.625], [4.549, 2.651, 24.537], [6.222, 0.896, 18.915], [7.389, 6.125, 19.106], [10.042, 7.877, 20.447], [0.925, 4.224, 18.835], [4.817, 0.893, 20.434], [8.699, 0.767, 18.878], [10.034, 4.388, 20.434], [9.839, 0.906, 22.571], [3.433, 2.622, 20.963], [9.843, 7.901, 22.575], [4.596, 7.892, 22.586], [9.796, 9.656, 24.529], [5.843, 4.402, 24.17], [8.429, 6.155, 23.064], [3.434, 4.291, 18.966], [7.314, 7.904, 22.778], [6.992, 2.653, 24.59], [6.989, 9.653, 24.588], [8.651, 6.13, 20.876], [4.84, 4.404, 20.433], [6.02, 7.966, 18.705], [2.065, 0.892, 22.767], [9.797, 6.15, 24.537], [8.66, 2.648, 20.802], [8.427, 2.656, 23.06], [3.182, 9.643, 23.065], [2.292, 6.214, 17.207], [7.376, 2.659, 19.136], [6.181, 4.386, 18.785], [9.841, 4.404, 22.574], [2.07, 7.891, 22.774], [7.314, 4.409, 22.78], [2.066, 4.392, 22.769], [0.684, 2.618, 20.802], [9.8, 2.652, 24.531], [5.845, 7.899, 24.173], [3.182, 2.644, 23.06], [9.971, 8.358, 16.57], [5.918, 9.604, 20.707], [4.362, 7.384, 16.14], [7.98, 0.746, 16.576], [0.952, 0.965, 18.831], [10.209, 3.336, 11.688], [8.636, 7.883, 18.966], [3.624, 1.736, 12.702], [4.58, 4.432, 16.27], [5.767, 3.962, 14.235], [1.955, 0.711, 14.39], [3.422, 0.923, 18.947], [10.116, 3.588, 16.54], [6.154, 7.937, 16.659], [3.34, 7.898, 19.055], [7.769, 2.506, 17.102], [3.13, 3.164, 10.567], [5.787, 7.086, 12.228]]}, "structure_after_r2SCAN": {"cell_angstrom": [10.5, 10.5, 30.0], "elements": "Si O O O O Si O Si O O O O O O O O Si O O O O Si Si O Si Si Si Si O O O O O O O O O Si O O O Si Si O O O Si O Si Si Si Si O O Si O O O O O O O Si Si O O Si Si O Si O O Hf O O O Hf O O Hf O Hf Hf Hf O O O Hf Hf Hf O O O O O O O O O O O Hf O Hf Hf O O O Hf Hf O Hf O Hf O O O O O Hf Hf O O O O O Hf O O O O Hf Hf O Hf O O O O O O O Hf Hf Ba O O Ti O O O O Ba O Ba O Ba Ti O O Ba Ba", "tags": "111110011001101000000000011101110111111111001001100110110110101100000001212111111121211212121212122122221121111111212222212221112212211122221222111111111111111111", "positions_angstrom": [[1.479, 9.377, 11.47], [5.26, 3.318, 9.773], [8.051, 9.488, 13.114], [1.397, 7.961, 10.666], [4.358, 0.292, 10.659], [8.188, 0.898, 7.052], [1.486, 5.811, 5.404], [4.824, 0.683, 12.22], [1.247, 5.913, 12.414], [5.612, 6.841, 7.4], [10.018, 4.666, 8.663], [8.04, 3.114, 9.958], [2.407, 4.36, 14.338], [2.063, 1.444, 8.024], [8.726, 9.034, 10.597], [3.98, 1.221, 6.075], [5.26, 0.381, 6.646], [0.76, 6.857, 7.719], [5.217, 0.581, 8.246], [10.128, 4.132, 6.156], [8.543, 2.496, 7.379], [6.962, 6.324, 8.199], [1.515, 7.2, 6.313], [6.756, 0.891, 6.24], [4.861, 9.972, 9.354], [2.078, 6.545, 11.142], [9.289, 2.284, 10.587], [6.606, 9.537, 13.928], [9.312, 0.175, 6.078], [3.673, 6.268, 11.3], [10.185, 4.705, 14.041], [6.669, 4.31, 11.811], [3.102, 7.544, 6.526], [0.058, 9.736, 12.286], [5.454, 9.762, 12.792], [2.578, 9.328, 12.588], [6.24, 9.283, 9.935], [9.8, 3.233, 13.299], [1.587, 10.513, 10.273], [10.326, 1.728, 9.442], [6.716, 5.539, 9.605], [6.61, 3.168, 13.038], [1.259, 4.335, 6.117], [4.125, 8.691, 8.661], [1.636, 5.504, 9.953], [7.865, 5.227, 7.333], [2.407, 1.551, 6.393], [1.284, 6.834, 14.88], [1.237, 5.409, 13.983], [0.943, 5.465, 8.54], [9.067, 4.085, 7.412], [7.736, 9.149, 9.333], [6.369, 8.048, 14.574], [0.387, 9.993, 7.943], [9.007, 9.977, 11.895], [6.088, 1.775, 12.3], [1.448, 0.438, 5.697], [8.739, 0.997, 11.421], [1.722, 8.561, 16.745], [7.754, 7.709, 8.632], [0.078, 2.133, 14.135], [8.077, 10.421, 8.398], [6.626, 3.958, 10.195], [2.302, 7.121, 16.209], [0.643, 8.482, 5.76], [5.111, 9.277, 6.321], [0.287, 9.986, 6.32], [4.492, 8.036, 7.204], [2.027, 2.975, 5.66], [0.948, 0.635, 8.944], [1.867, 4.512, 7.62], [8.184, 3.048, 13.534], [7.829, 9.062, 22.826], [5.382, 5.631, 20.349], [3.948, 9.056, 24.312], [2.832, 9.116, 20.65], [9.503, 0.286, 20.182], [0.284, 7.244, 18.594], [8.156, 3.933, 18.666], [1.599, 5.533, 18.972], [6.612, 5.968, 16.703], [4.209, 7.338, 20.248], [-0.006, 0.301, 23.923], [1.616, 9.072, 18.906], [6.714, 0.314, 22.543], [5.326, 2.1, 20.45], [6.936, 8.93, 16.977], [5.246, 0.308, 23.937], [6.812, 9.068, 19.097], [2.586, 5.546, 22.832], [9.139, 0.052, 16.009], [1.139, 9.048, 24.351], [8.12, 9.069, 20.69], [3.948, 5.55, 24.314], [2.857, 5.502, 20.658], [1.141, 5.546, 24.351], [6.498, 0.215, 14.99], [6.394, 5.562, 24.365], [1.144, 2.047, 24.35], [0.113, 5.513, 20.428], [3.998, 3.806, 22.349], [-0.003, 7.299, 23.928], [3.995, 0.304, 22.351], [-0.004, 3.799, 23.926], [1.574, 2.024, 19.169], [0.129, 9.05, 20.345], [3.952, 2.058, 24.306], [5.675, 0.316, 18.713], [6.833, 5.574, 18.912], [9.497, 7.272, 20.218], [0.366, 3.687, 18.582], [4.241, 0.313, 20.216], [8.147, 0.202, 18.658], [9.478, 3.817, 20.216], [9.241, 0.313, 22.339], [2.845, 2.032, 20.726], [9.246, 7.307, 22.344], [3.999, 7.298, 22.354], [9.199, 9.062, 24.297], [5.245, 3.808, 23.939], [7.832, 5.562, 22.832], [2.883, 3.691, 18.716], [6.717, 7.31, 22.546], [6.394, 2.06, 24.359], [6.391, 9.06, 24.356], [8.072, 5.553, 20.653], [4.248, 3.838, 20.211], [5.498, 7.435, 18.485], [1.468, 0.299, 22.535], [9.2, 5.557, 24.305], [8.094, 2.068, 20.592], [7.83, 2.063, 22.828], [2.584, 9.05, 22.834], [2.021, 5.721, 16.997], [6.786, 2.117, 18.982], [5.621, 3.84, 18.608], [9.243, 3.81, 22.343], [1.472, 7.297, 22.542], [6.716, 3.815, 22.548], [1.468, 3.798, 22.537], [0.116, 2.049, 20.547], [9.202, 2.058, 24.299], [5.247, 7.306, 23.941], [2.584, 2.05, 22.828], [9.497, 7.92, 16.354], [5.357, 9.035, 20.517], [3.94, 7.177, 15.959], [7.524, 0.262, 16.557], [0.389, 0.39, 18.606], [10.105, 3.203, 11.678], [8.099, 7.304, 18.748], [3.596, 1.398, 12.948], [4.268, 4.145, 16.082], [5.689, 3.774, 14.149], [1.8, 0.254, 14.432], [2.872, 0.35, 18.701], [9.41, 3.083, 16.371], [5.765, 7.486, 16.44], [2.802, 7.328, 18.872], [7.179, 2.019, 16.969], [3.228, 3.465, 11.282], [5.86, 6.962, 12.026]]}, "run_times": ["melt and quench of 2 cells with the learned potential PET-MAD, 64 runs (162 atoms): 2,388 to 5,431 s each on 4 vCPUs (AMD EPYC, Intel Xeon).", "r²SCAN relaxation, 127 runs (162 atoms): 102 to 823 s each on 16 vCPUs (AMD EPYC, Intel Xeon).", "HSE06 single point, 4 runs (162 atoms): 502 to 1,070 s each on 16 vCPUs (AMD EPYC, Intel Xeon)."]}